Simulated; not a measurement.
{"formula": "CaNiPt3B", "space_group": "Cmmm", "property": "altermagnetism and spin splitting", "method": {"name": "r²SCAN", "program": "dft", "known_error": "Its classing of a given order agreed with a second analysis for all 137 antiferromagnets in our tests, so it is as sure as the calculated order and structure."}, "notes": ["In the calculated order, spins are opposed in all of the Ni–Ni pairs at 2.92 Å and in none at 3.27 Å. The real crystal's pattern can be another.", "The values leave out spin–orbit coupling.", "The remaining notes are on the crystal's structure and ground state.", "r²SCAN can give a metal moments that are too large, or that the real one lacks, and can choose the wrong order."], "values": {"is_altermagnet": false, "largest_spin_moment_within_a_sphere_μB": 0.77}, "structure": {"cell": {"a": 5.465, "b": 9.437, "c": 7.155}, "sites": [["Ca", "2a", 0, 0, 0], ["Ca", "2d", 0, 0, 0.5], ["Ni", "4i", 0, 0.3454, 0], ["Pt", "4l", 0, 0.5, 0.2961], ["Pt", "8m", 0.25, 0.25, 0.2851], ["B", "4j", 0, 0.3291, 0.5]], "relaxed_in": "r²SCAN", "starting_structure": "a calculated one from the Open Quantum Materials Database"}, "ground_state": {"method": "r²SCAN", "program": "dft", "energy_above_hull_meV_per_atom": 64, "magnetic_order": "antiferromagnetic"}, "notes_on_the_results": {"notes": ["It isn't an altermagnet, since a translation takes one spin's atoms to the other's, which makes the two spins' bands the same at every k-point. None of the orders that were searched is one.", "The remaining notes are on the crystal's structure and ground state.", "The crystal's relaxation began in space group P6/mmm with 12 atoms in the primitive cell, and didn't keep that symmetry."]}}